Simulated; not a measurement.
{"formula": "Rh8SnSb2", "space_group": "Immm", "property": "optical response and colour of a metal", "method": {"name": "r²SCAN", "program": "dft", "known_error": "In our tests on 21 metals, its reflectance near 633 nm missed the measured one by 4 percentage points in the median, but by 19 to 28 in copper, TiN and AuAl₂, and in an earlier test by 38 in VN."}, "notes": ["The spectrum is that of independent particles, without local fields or spin–orbit coupling. The free electrons' damping isn't calculated, but taken as 0.1 eV. The transitions between bands are smeared by 0.1 eV, and their lifetimes, which would smooth peaks and dips, are left out.", "A reflectance is a flat surface's at normal incidence, and the colour is that of its mirror reflection in daylight. They and ε are means over polarisations. The film is free-standing and has that mean ε, and the sunlight is AM1.5G. The sphere is far smaller than the wavelength, and a value for a range is a mean over photon energy.", "The lowest plasmon is taken as the first energy at which ε₁ rises through zero with an ε₂ under 2, or under 5 if that zero is sharp. The strongest peak of energy loss can lie far higher. Over 8 eV ε₁ often grazes zero, so the plasmon can be many eV wide, and another zero could have counted. Its energy hasn't been tested against measurement."], "structure": {"cell": {"a": 3.979, "b": 7.356, "c": 12.073}, "sites": [["Rh", "4g", 0, 0.2479, 0], ["Rh", "4i", 0, 0, 0.167], ["Rh", "8l", 0, 0.2507, 0.3299], ["Sn", "2b", 0, 0.5, 0.5], ["Sb", "4j", 0.5, 0, 0.3417]], "relaxed_in": "r²SCAN", "starting_structure": "a calculated one from the Alexandria database"}, "values": {"unscreened_plasma_energy_of_free_electrons_eV": 2.75, "least_unscreened_plasma_energy_over_polarisations_eV": 2.45, "polarisation_of_plasmon_and_onset": "along b", "lowest_plasmon_eV": 17.34, "interband_onset_eV": null, "reflectance_percent": {"450 nm": 62, "550 nm": 64, "633 nm": 68, "650 nm": 68}, "permittivity_at_633_nm": {"ε1": -12, "ε2": 33}, "interband_ε2": {"0.5 eV": 64, "0.75 eV": 65, "1 eV": 60, "1.25 eV": 56, "1.5 eV": 48, "2 eV": 31, "3 eV": 14, "5 eV": 6.8}, "plasmonic_quality_−ε1/ε2_at_633_nm": 0.37, "colour_CIELAB": {"L*": 85, "a*": 2, "b*": 3, "C*": 3}, "sunlight_absorbed_by_an_opaque_piece_percent": 34, "daylight_through_a_10_nm_film_percent": 16, "width_of_hyperbolic_range_eV": 0.0, "absorption_of_a_small_sphere_in_water_um2_per_um3": {"400 to 700 nm": 13, "700 to 1350 nm": 2.8}, "mean_interband_ε2_from_800_to_2500_nm": 58}, "ground_state": {"method": "r²SCAN", "program": "dft", "energy_above_hull_meV_per_atom": 51, "magnetic_order": "none"}, "notes_on_the_results": {"notes": ["The free electrons' plasma energy is 2.75 eV (2.8 along a, 3.0 along b and 2.5 along c). The plasmon is given for light polarised along b, where the crystal conducts best. That polarisation's ε₁ first rises through zero at 0.43 eV, but with an ε₂ of 80 that is too damped to count as a plasmon. The lowest zero that is sharp, or has little loss, is the plasmon at 17.34 eV.", "For light polarised along b, the ε₂ of the transitions between bands is already over 1 at 0.3 eV, the lowest energy that is looked at, so no onset is given. A clear window, in which it stays under 1 just above the plasmon, is looked for only where the plasmon lies under 5 eV.", "At 633 nm, depending on the polarisation, it reflects 67% along a, 72% along b and 66% along c, a contrast of 6 points.", "The absorption of a small sphere of it in water has no strong, clear peak between 0.5 and 5 eV, but rises to 68 μm² per μm³ by 5 eV. The sphere's plasmon needs ε₁ near −3.5 and a small ε₂.", "From 6.44 eV to 7.55 eV, ε₁ is negative for one polarisation and positive for another, and that is the widest of several such stretches. But to count as hyperbolic it has to be larger in size than ε₂ in both, and no such range is 0.05 eV wide. Within that stretch it comes nearest at 7.00 eV, where ε is 0.07 + 4.8i along a, −1.1 + 4.7i along b and 0.60 + 5.1i along c."]}, "run_times": {"this_property": ["r²SCAN single point with independent-particle optics (11 atoms, 324 k-points, 162-point k-mesh for the optics, 185 bands, k·p interpolation between the k-points): 2.6 min on 4 vCPUs (Intel Xeon)."]}}